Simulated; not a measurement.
{"formula": "ScZr2Cu3Al3", "space_group": "Amm2", "property": "surface energy and work function", "of": {"face": "(0 1 1)", "terminations": ["Al, with Cu at 0.51 Å and Sc at 0.98 Å beneath it as cut", "ZrCuAl, with Al at 1.40 Å, Cu at 1.92 Å and Zr at 2.39 Å beneath it as cut"]}, "method": {"name": "r²SCAN on a slab", "program": "dft", "known_error": "In our r²SCAN tests, work functions were 0.2 eV too low on average and up to 0.7 (37 faces of 16 crystals), and five elements' mean surface energies within 21% of measurement; compounds' are untested."}, "notes": ["The surface stress is rough: in our test on one face of a metal, it went from 0.8 to 1.9 N/m with the mesh and the thickness.", "The slab's two sides differ, so its energy and stress are their means, and any pair of numbers is in the order of the terminations.", "The slab is bare and stoichiometric. A learned potential (PET-OMat) chose its cut and starting positions, from which r²SCAN relaxed it, with its middle held. A reconstruction may have been missed, and no other thickness was tried."], "structure": {"cell": {"a": 3.947, "b": 11.349, "c": 6.632}, "sites": [["Sc", "2a", 0, 0, 0], ["Zr", "4d", 0, 0.2088, 0.375], ["Cu", "2a", 0, 0, 0.5872], ["Cu", "4e", 0.5, 0.1658, 0.0819], ["Al", "2b", 0.5, 0, 0.34], ["Al", "4e", 0.5, 0.1241, 0.7039]], "relaxed_in": "r²SCAN", "starting_structure": "a calculated one from the Open Quantum Materials Database", "slab": {"atoms": 27, "thickness_A": 17.2, "surface_cell": {"a": 3.95, "b": 6.57, "gamma": 90.0}}}, "values": {"mean_surface_energy_J_per_m2": 2.0, "work_function_eV": [4.41, 4.24], "mean_tensile_surface_stress_averaged_over_directions_N_per_m": 1.1, "outer_atoms_move_out_from_slab_middle_A": [{"Al": -0.11}, {"Al": 0.04, "Zr": -0.17, "Cu": -0.09}]}, "ground_state": {"method": "r²SCAN", "program": "dft", "energy_above_hull_meV_per_atom": 0, "magnetic_order": "none"}, "notes_on_the_results": {"notes": ["The cut breaks 11.6 Cu–Al (2.54 to 2.55 Å), 7.7 Al–Al (2.79 to 2.82 Å), 7.7 Sc–Al (3.12 Å), 7.7 Zr–Al (3.09 Å), 7.7 Zr–Cu (2.79 Å), 3.9 Sc–Cu (2.74 Å), 3.9 Sc–Zr (3.41 Å) and 3.9 Zr–Zr (3.45 Å) bonds per nm², for the two new faces together.", "Another cut of this face gives 2.01 J/m², as the mean of its two sides."]}, "run_times": {"this_property": ["The learned potential PET-OMat, first guess at the structure, which DFT may not use (9 atoms): 10 s on 4 vCPUs (AMD EPYC).", "The learned potential PET-OMat, screening and relaxations of candidate slabs, 3 runs (at most 112 atoms): from 47 s (1 face) to 4.7 min (12 faces) on 16 vCPUs, summing to 6.4 min.", "r²SCAN relaxation in a fixed cell, 5 runs (cell with vacuum): from 47 s (27 atoms, 60 k-points, 5 steps) to 2.5 min (54 atoms, 30 k-points, 5 steps) on 16 vCPUs, summing to 6.9 min.", "r²SCAN single point, 9 runs: from 33 s (9 atoms, 1,512 k-points) to 3.8 min (54 atoms, 70 k-points, cell with vacuum) on 16 vCPUs, summing to 11 min.", "Together these used 6.5 vCPU-hours.", "These runs were for 5 cuts of its faces together."]}}